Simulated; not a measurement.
{"formula": "Mn2Ge", "space_group": "P-62m", "property": "magnetic ground state among collinear orders", "method": {"name": "r²SCAN", "program": "our DFT code", "known_error": "On metals of V to Ni other than oxides and halides in our tests, it told rightly whether a magnet has a net moment or is an antiferromagnet in 82 of 96, made strong magnets' net moments 14% too large on average, and gave moments to 13 of 22 that have no magnetic order. Its competing phases and elements may have used one too. Put on one zero, their energies agreed within 0.13 meV per atom in nine of ten, but about one magnetic run in fifty ended in another state."}, "notes": ["The moments are spins alone, and a site's is that within a sphere whose radius is about 0.4 of its atom's shortest bond.", "A label such as Mn1 counts that element's sites, in the structure's order.", "Moments that are too large can reverse the polarisation's sign, as they do in iron.", "In our tests r²SCAN made most magnetic metals' net moments too large, a few by over half. A weak moment can be several times too large, and even a large one may not be real.", "r²SCAN's large moments on Mn made several metals' volumes over 5% too large in our tests."], "caution": "Some of these results are doubtful; see the notes after them.", "values": {"magnetic_order": "ferromagnetic", "kind_of_order_is_decided_in_this_method": true, "net_moment_μB_per_formula_unit": 6.26, "magnetisation_T": 1.73, "site_moments_μB": {"Mn1": 3.41, "Mn2": 3.05, "Ge1": -0.17, "Ge2": -0.18}, "spin_polarisation_at_fermi_level_percent": -61, "list_of_orders": [{"order": "parallel spins", "energy_meV_per_magnetic_atom": 0}, {"order": "spins opposed in 2/3 of the Mn1–Mn2 pairs at 2.80 Å and none at 2.86 Å", "energy_meV_per_magnetic_atom": 72}, {"order": "spins opposed in 1/3 of the Mn1–Mn2 pairs at 2.80 Å and 1/3 at 2.86 Å", "energy_meV_per_magnetic_atom": 75}, {"order": "spins opposed in half of the Mn1–Mn2 pairs at 2.80 Å and half at 2.86 Å", "energy_meV_per_magnetic_atom": 80}, {"order": "spins opposed in all of the Mn1–Mn2 pairs at 2.80 Å and all at 2.86 Å", "energy_meV_per_magnetic_atom": 85}]}, "structure": {"cell": {"a": 6.586, "c": 3.379}, "sites": [["Mn", "3f", 0.3984, 0, 0], ["Mn", "3g", 0.7377, 0, 0.5], ["Ge", "1a", 0, 0, 0], ["Ge", "2d", "1/3", "2/3", 0.5]], "relaxed_in": "r²SCAN", "starting_structure": "a calculated one from the Open Quantum Materials Database"}, "ground_state": {"method": "r²SCAN", "program": "our DFT code", "energy_above_hull_meV_per_atom": 4}, "repeats": [{"of": "relaxation and ground state", "report": ["VASP relaxed Mn₂Ge again in r²SCAN, from our DFT code's structure but with its own starting spins, with VASP's own PAW files and energies of the elements. Our DFT code's values are in brackets.", "It has space group P-62m, with a = 6.583 Å (6.586 Å), c = 3.393 Å (3.379 Å), and no atom shifted by more than 0.004 Å within the cell.", "Formation energy: −0.179 eV per atom (−0.178).", "Volume: 14.15 Å³ per atom (14.11).", "Gap: 0.00 eV (0.00).", "Net moment: 6.27 μB per formula unit (6.26).", "Largest site moment: 3.42 μB (3.41).", "Magnetism: undecided, since the lowest states are too close to rank with confidence. One has a net moment of 0.5 μB per formula unit, and the results here are for another, which is ferromagnetic, with a net moment of 6.27 μB per formula unit (μ₀M = 1.722 T). The moments within atomic spheres, whose radii are about 0.4 of each atom's shortest bond and so grow with it, are Mn1 3.42, Mn2 3.05, Ge1 −0.17, Ge2 −0.19 μB.", "This is the lowest state found from nine collinear starts. On the structure relaxed from parallel spins, rougher runs with fewer k-points give the states these energies in meV per Mn, by the share of Mn1–Mn2 pairs that are opposed: parallel, 0; 2/3 at 2.80 Å and none at 2.86 Å, +71; 1/3 at 2.80 Å and 1/3 at 2.86 Å, +73; half at 2.80 Å and half at 2.86 Å, +80; all at 2.80 Å and all at 2.86 Å, +83. With each relaxed and with the full k-points, the best other state lies 3.3 meV per Mn higher. That state (all at 2.80 Å and all at 2.86 Å) ends in a cell of another shape, which differs from this one by a strain of up to 8%, so the difference isn't a coupling of the spins alone. The list leaves out further states, from +97 up."], "run_times": {"this_calculation": ["VASP, r²SCAN single point, 7 runs (9 atoms, spin-polarised, light settings): from 3.7 min (54 k-points) to 15 min (250 k-points) on 4 vCPUs (AMD EPYC), summing to 76 min.", "VASP, r²SCAN single point, 7 runs (spin-polarised): from 6.5 min (9 atoms, 432 k-points) to 41 min (18 atoms, 180 k-points) on 16 vCPUs, summing to 2.0 h.", "The learned potential PET-OMat, finite-difference Hessian to precondition DFT's relaxation, 8 runs: from 7 s (9 atoms) to 16 s (18 atoms) on 4 vCPUs, summing to 86 s.", "VASP, r²SCAN relaxation, 7 runs (spin-polarised): from 5.4 min (9 atoms, 225 k-points, 2 steps) to 1.7 h (18 atoms, 84 k-points, 9 steps) on 16 vCPUs, summing to 3.0 h.", "VASP, r²SCAN relaxation (18 atoms, 180 k-points, spin-polarised, 3 steps): 37 min on 32 vCPUs (AMD EPYC).", "VASP, r²SCAN single point with band energies (9 atoms, 432 k-points, bands at 98 k-points, spin-polarised): 10 min on 16 vCPUs (Intel Xeon).", "Together these used 108 vCPU-hours."]}}], "notes_on_the_results": {"notes": ["By their coarse meshes of k-points, the list's energies can be several meV off.", "The polarisation is averaged over about 0.1 eV, and is negative since it favours the minority spin.", "This is the lowest state found from nine collinear starts. The list's distances and energies, per Mn, are from rougher runs with fewer k-points, on the structure relaxed from parallel spins. With the two compared states relaxed and with the full k-points, the best other state of this shape lies 58 meV per Mn higher. One opposed order ends in a cell of another shape, which differs from this one by a strain of up to 9%, and lies 8.0 meV per Mn above this state. That isn't a coupling of the spins. The list leaves out further states, from +97 up."]}}